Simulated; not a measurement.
{"formula": "Mn3Ge", "space_group": "Pm-3n", "property": "magnetocrystalline anisotropy and orbital moments", "method": {"name": "r²SCAN with spin–orbit coupling, in the projected form, by second variation, summed by tetrahedra, without the spins' canting", "program": "dft", "known_error": "On 20 ferromagnetic metals in our tests, given their measured structures and orders, it had the measured easy direction for 16 and the anisotropy constant within a factor of two for 10, but another order can reverse its sign. r²SCAN has no unique form for spins that can tilt. On 60 random magnets with small cells, in the DFT code but with smearing, older PAW data and coarser k-meshes, the spin–orbit part in its multicollinear form, which we trust less, differed from the projected form's by a median of 21%, and had the other sign for 6."}, "notes": ["In the calculated order, spins are opposed in half of the Mn–Mn pairs at 2.41 Å and in half at 2.95 Å. The real crystal's pattern can be another.", "The anisotropy is for 0 K, and includes the dipolar energy. We haven't tested the orbital moments against measurements.", "The remaining notes are on the crystal's structure and ground state.", "A non-collinear magnetic order, of which none was calculated, may be lower.", "r²SCAN can give a metal moments that are too large, or that the real one lacks, and can choose the wrong order.", "r²SCAN's large moments on Mn made several metals' volumes over 5% too large in our tests."], "caution": "The crystal's structure or ground state is in some doubt; see the notes after the results.", "structure": {"cell": {"a": 4.821}, "sites": [["Mn", "6c", 0.25, 0, 0.5], ["Ge", "2a", 0, 0, 0]], "relaxed_in": "r²SCAN", "starting_structure": "a calculated one from the Alexandria database"}, "values": {"anisotropy_constant_MJ_per_m3": -0.95, "anisotropy_energy_meV_per_magnetic_atom": -0.11, "easy_plane_at_right_angles_to": "[111]", "direction_is_clear_of_the_k_point_error": true, "orbital_moments_μB": {"spins along [111]": {"Mn": 0.011}, "spins along [2 −1 −1]": {"Mn": 0.009}}}, "measured": ["Measured on Mn3Ge (D0_22, I4/mmm): magnetic anisotropy constant 0.91 MJ/m³ (298 K)."], "ground_state": {"method": "r²SCAN", "program": "dft", "energy_above_hull_meV_per_atom": 74, "magnetic_order": "antiferromagnetic", "kind_of_order_is_decided_in_this_method": false}, "notes_on_the_results": {"notes": ["Spin–orbit coupling is added to the collinear state by second variation. In r²SCAN the spin moments within atomic spheres are Mn ±3.29 μB.", "The spins lie in the plane at right angles to [111]. Along [111] they cost 0.110 meV per magnetic atom more, so K = −0.95 MJ/m³, to within about 0.01 from the k-points and how they are summed. The order has less symmetry than the crystal, and these directions are for one of its domains.", "In meV per magnetic atom, the energy along [2 −1 −1] less that along [111] is made of −0.023 from spin–orbit coupling in second variation with smearing, +0.001 from removing the smearing and −0.089 from the dipolar fields between the atoms (without a sample's shape). Half the change in each element's spin–orbit energy is Mn −0.013, Ge −0.010. That splits what two elements cause together equally between them, and would add up to the first part if second order were exact.", "Orbital moments are means over a site's atoms, projected on orthogonalised (Löwdin) atomic orbitals, in second variation, and positive where parallel to the atom's spin.", "The dipolar part is summed over the spin density of the run without spin–orbit coupling. It leaves out each atom's field on itself, taking an atom to be all the points that lie nearest to it. With touching spheres as the atoms, it would be −0.085 meV per magnetic atom, in place of −0.089.", "In its projected form, r²SCAN sees the spin density only along the direction that is being tested, so a tilt of the spins away from that direction has no exchange field. Symmetry lets the spins cant when they lie along some of these directions. The projected form leaves out the energy of that canting, which can exceed the whole anisotropy, and reverse its sign.", "The finest k-mesh has 1,728 points. The directions' energies are summed on it by tetrahedra, which have no smearing but converge more slowly with the k-mesh. The density, the spin and orbital moments and the elements' shares have a Gaussian smearing of 0.1 eV. The PAW data and the cutoff, of 528 eV, are the defaults of the DFT code.", "The remaining notes are on the crystal's structure and ground state.", "The magnetic order is undecided, since the lowest states are too close to rank with confidence.", "In its magnetic order, a distortion strains the crystal by up to 1.8% and shifts atoms by up to 0.05 Å, which is averaged out in the structure that is given."]}, "run_times": {"this_property": ["r²SCAN single point (16 atoms, 6×6×6 k-mesh, spin-polarised): 14 s on 8 vCPUs (Intel Xeon).", "NumPy and SciPy, dipolar sum over the spin density: 3 s on 8 vCPUs (Intel Xeon).", "r²SCAN single point with force-theorem magnetic anisotropy, continued from the converged state (16 atoms, 6×6×6 k-mesh, 12×12×12 k-mesh for the non-self-consistent bands, spin-polarised): 4.2 min on 8 vCPUs (Intel Xeon).", "Together these used 36 vCPU-minutes."]}}